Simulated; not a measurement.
{"formula": "Sc4In2O9", "space_group": "P-3c1", "property": "point defect", "of": {"defect": "interstitial H"}, "method": {"name": "r²SCAN supercell at one k-point, searched from several starting structures in PBEsol, corrected for its size, and set against HSE06's band edges", "program": "VASP 6.6.1, with our DFT code for the band edges and the permittivity, and pydefect 0.10.1 for the correction", "known_error": "Hydrogen's levels were 0.07 eV from measured ones on average in eight semiconductors, though in wide gaps it came out deep where a shallow state is also seen; formation energies were 0.5 eV off for Schottky and Frenkel pairs, nearly all in halides, and a like calculation of neutral oxygen vacancies was 0.8 eV off."}, "notes": ["Charges from +1 to −1 were calculated, in a supercell of 120 atoms whose images lie 10.8 Å apart. There, at one mean-value k-point, away from Γ, VASP relaxed twelve defect structures with PBEsol, and then, with r²SCAN, the best at each charge that the defect held. A relaxation stops, often at its first step in the second functional, once it is predicted to gain under 4 meV more in the first or 8 meV in the second, and that gain is counted. One that runs out of steps may have up to 50 meV left. The size correction (after Kumagai and Oba) uses a static permittivity of 15.8 to 17.3 by axis.", "Only its likeliest places were calculated, so a lower one may have been missed. Only the nearest neighbours are listed, so longer bonds may be left out. HSE06 often makes so wide a gap too narrow, by a few tenths of an eV or, in the widest, by over 2 eV, so levels may lie further from one edge or both than is given, and one just inside the true gap may be missed. The edges' error also passes into the formation energies of charged states, and of those with a shallow or localised carrier.", "The remaining notes are on the crystal's structure and ground state.", "The gap in r²SCAN is typically 20 to 30% too narrow, by our tests."], "caution": "Some of these results are doubtful; see the notes after them.", "values": {"host_band_gap_eV": 5.43, "stable_charges": [1, -1], "transition_levels": [{"charges": "+1/-1", "above_valence_band_eV": 3.98, "below_conduction_band_eV": 1.45}], "formation_energy_with_fermi_level_at_valence_band_top_eV": {"+1": -1.86, "-1": 6.11}, "formation_energy_with_fermi_level_in_mid_gap_eV": 0.86, "growth_for_these_energies": {"favours_the_defect": "most", "chemical_potentials_from_elements_at_0_K_eV": {"H": -0.71}, "in_equilibrium_with": ["H₂ gas at 1000 K and 1 bar"]}}, "structure": {"cell": {"a": 5.382, "c": 14.412}, "sites": [["Sc", "4d", "1/3", "2/3", 0.022], ["Sc", "4d", "1/3", "2/3", 0.3116], ["In", "4c", 0, 0, 0.1426], ["O", "6f", 0.3069, 0, 0.25], ["O", "12g", 0.0339, 0.3764, 0.9177]], "relaxed_in": "r²SCAN", "starting_structure": "a calculated one from the Alexandria database"}, "ground_state": {"method": "r²SCAN", "program": "our DFT code", "energy_above_hull_meV_per_atom": 45, "magnetic_order": "none"}, "notes_on_the_results": {"notes": ["Aligned by the mean electrostatic potential, HSE06's valence-band top lies 0.68 eV below r²SCAN's, and its conduction-band bottom 0.30 eV above r²SCAN's, whose gap is 4.44 eV with the supercell's settings. Unless it is said below, a deep level stays put while those edges move, so its depth changes by that edge's shift.", "The level (+1/−1) takes more than one electron at once (negative U), and there the charge 0 lies 0.74 eV higher with its electron self-trapped (and its self-interaction taken out).", "At a charge of +1, it has 1 O at 1.00 Å. At a charge of −1, it has 2 In at 1.86 Å.", "These further numbers aren't settled. The distortion that traps the electron costs 1.42 eV, so that its light would peak at 3.29 eV.", "With the Fermi level at the valence-band top, the formation energy is 2.86 eV at a charge of 0. By these runs that charge is never stable.", "H₂ is taken as no richer than at 1000 K and 1 bar, and all else is at 0 K. Steam and hydrogen's other gaseous compounds are counted only as solids at 0 K, so in a crystal that hydrogen reduces easily the true formation energy is higher. With the Fermi level less than 1.86 eV above the valence-band top its energy is below zero, so it would form until it had pushed the Fermi level back."]}, "run_times": {"this_property": ["Our DFT code, r²SCAN single point (30 atoms, 36 k-points): 14 s on 4 vCPUs (Intel Xeon).", "Our DFT code, HSE06 single point (30 atoms, 36 k-points): 87 s on 16 vCPUs (AMD EPYC).", "Our DFT code, r²SCAN single point with band energies (30 atoms, 72 k-points, bands at 4 k-points): 19 s on 4 vCPUs (AMD EPYC).", "Our DFT code, r²SCAN DFPT Γ-point phonons, permittivity and Born charges with their ground state (30 atoms, 36 k-points, further k-points of its own for the field's response): 64 s on 16 vCPUs (AMD EPYC).", "pydefect, finite-size charge corrections, 18 runs: 2 to 4 s each on 4 vCPUs, summing to 47 s.", "Its runs, timed or not, include those on the perfect crystal, and any on an element, but not those behind its hull of competing phases."]}}